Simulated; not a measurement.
{"material": "amorphous Al₀.₇Ca₀.₃O₁.₃₅ on 4H-SiC", "family": "amorphous insulators on GaN and silicon carbide", "design": {"channel": "4H-SiC", "host": "Al", "guest": "Ca", "share": 0.3, "nitrogen": 0}, "what": "one periodic stack of amorphous Al₀.₇Ca₀.₃O₁.₃₅ and 4H-SiC(0001), with two interfaces", "formula": "Al34Ca14C120H24O77Si120", "method": "Quenched from the melt with the learned potential PET-MAD, and partly relaxed in r²SCAN with the channel's inner planes held. The barriers use this stack's line-up, HSE06 edges for the channel, and dielectric-dependent PBE0 edges for the vibrating glass. The channel is two mirrored halves, whose backs are capped with hydrogen and face each other across a gap.", "check_against_measurements": {"summary": "Barriers for holes were compared with 18 photoemission values from three groups, mostly of simple oxides on GaN. A change of insulator within one group's values was 0.63 eV off, against 1.03 eV for predicting no change, but among the metal oxides alone it was hardly better than predicting no change. Barriers for electrons failed the same check (1.6 eV off, no better than no change), and oxynitrides, the interface's own dipole and the other properties are unchecked.", "properties": {"barrier for holes": {"bar": "missed, with an error in a change of 0.63 eV, where 0.5 was allowed and predicting no change gives 1.03", "least_change_taken_as_resolved": "0.65 eV"}}, "failed": {"barrier for electrons": "an error in a change of 1.63 eV, against a bar of 0.50 and 1.60 for predicting no change"}}, "known_limit": "Against 12 measured cases on GaN and SiC, ten of this method's conduction edges were within about 0.8 eV, as often high as low. MgO's was about 3 eV too low, and that of an oxide of Al and Ti 1.5 eV too high. So a change in the barrier for electrons between insulators was no better than predicting none.", "caveats": ["By our own rule, a cell is partly crystallised if its cations' strongest Bragg peak is over half a perfect crystal's. Glassy ones have 0.15 to 0.4 of it, and some lie between.", "The hybrid's gaps of these glasses can miss those of real films by about 2 eV either way. Silica's is 9.9 eV against a measured 8.9 (Afanas'ev and Stesmans, 2000), and MgO's barriers on GaN are 2.3 eV for holes and 0.1 for electrons, against a measured 1.2 and 2.8 (Supardan and colleagues, 2019)."], "against_photoemission": "This very pair wasn't compared. In the check's Al₂O₃ on 4H-SiC, the insulator's conduction edge over the channel's valence edge is 0.82 eV below one group's measured value, and the barrier for holes is 0.71 eV above one group's measured value. This design may miss by another amount.", "quench_ps": 13.8, "partly_crystallised": false, "strongest_bragg_peak_of_the_cations": 0.235, "barriers_ev": {"electrons": 1.359, "holes": 2.375}, "r2scan_gap_at_one_k_point_ev": 2.73, "largest_force_left_ev_angstrom": 0.078, "structure_from_learned_potential": {"lattice_angstrom": [[9.228, 5.328, 0.0], [-9.228, 5.328, 0.0], [0.0, 0.0, 47.086]], "sites_fractional": [["Si", 0.9977, 0.498, 0.5827], ["Si", 0.1605, 0.8302, 0.5836], ["Si", 0.9985, 0.0003, 0.5807], ["Si", 0.1637, 0.3303, 0.5807], ["Si", 0.3288, 0.6643, 0.5841], ["Si", 0.3285, 0.1682, 0.5821], ["Si", 0.5009, 0.5062, 0.5826], ["Si", 0.6652, 0.8421, 0.5815], ["Si", 0.4985, 0.0014, 0.5824], ["Si", 0.6695, 0.3372, 0.5824], ["Si", 0.8315, 0.6743, 0.5822], ["Si", 0.834, 0.1706, 0.5812], ["C", 0.1642, 0.6662, 0.5697], ["C", 0.33, 0.9996, 0.5703], ["C", 0.1642, 0.165, 0.5672], ["C", 0.3325, 0.5005, 0.5693], ["C", 0.4958, 0.8335, 0.5691], ["C", 0.5001, 0.3362, 0.5701], ["C", 0.6654, 0.6729, 0.5689], ["C", 0.8329, 0.0034, 0.5685], ["C", 0.6653, 0.1686, 0.5686], ["C", 0.8333, 0.5057, 0.5696], ["C", 0.9987, 0.834, 0.5684], ["C", 0.9988, 0.3345, 0.5679], ["Si", 0.1662, 0.6665, 0.5292], ["Si", 0.3325, 0.9995, 0.5292], ["Si", 0.1663, 0.1662, 0.5279], ["Si", 0.3334, 0.5005, 0.5289], ["Si", 0.4989, 0.8329, 0.5288], ["Si", 0.5, 0.3339, 0.5291], ["Si", 0.6663, 0.6678, 0.5285], ["Si", 0.8332, 0.0006, 0.5282], ["Si", 0.6662, 0.167, 0.5285], ["Si", 0.8336, 0.5013, 0.5289], ["Si", 0.0, 0.833, 0.5284], ["Si", 0.9997, 0.3336, 0.5282], ["C", 0.1667, 0.5, 0.5153], ["C", 0.3333, 0.8333, 0.5153], ["C", 0.1667, 1.0, 0.5153], ["C", 0.3333, 0.3333, 0.5153], ["C", 0.5, 0.6667, 0.5153], ["C", 0.5, 0.1667, 0.5153], ["C", 0.6667, 0.5, 0.5153], ["C", 0.8333, 0.8333, 0.5153], ["C", 0.6667, 1.0, 0.5153], ["C", 0.8333, 0.3333, 0.5153], ["C", 0.0, 0.6667, 0.5153], ["C", 0.0, 0.1667, 0.5153], ["Si", 0.1667, 0.5, 0.4751], ["Si", 0.3333, 0.8333, 0.4751], ["Si", 0.1667, 1.0, 0.4751], ["Si", 0.3333, 0.3333, 0.4751], ["Si", 0.5, 0.6667, 0.4751], ["Si", 0.5, 0.1667, 0.4751], ["Si", 0.6667, 0.5, 0.4751], ["Si", 0.8333, 0.8333, 0.4751], ["Si", 0.6667, 1.0, 0.4751], ["Si", 0.8333, 0.3333, 0.4751], ["Si", 0.0, 0.6667, 0.4751], ["Si", 0.0, 0.1667, 0.4751], ["C", 0.1667, 0.6667, 0.4617], ["C", 0.3333, 0.0, 0.4617], ["C", 0.1667, 0.1667, 0.4617], ["C", 0.3333, 0.5, 0.4617], ["C", 0.5, 0.8333, 0.4617], ["C", 0.5, 0.3333, 0.4617], ["C", 0.6667, 0.6667, 0.4617], ["C", 0.8333, 0.0, 0.4617], ["C", 0.6667, 0.1667, 0.4617], ["C", 0.8333, 0.5, 0.4617], ["C", 0.0, 0.8333, 0.4617], ["C", 0.0, 0.3333, 0.4617], ["Si", 0.1667, 0.6667, 0.4216], ["Si", 0.3333, 0.0, 0.4216], ["Si", 0.1667, 0.1667, 0.4216], ["Si", 0.3333, 0.5, 0.4216], ["Si", 0.5, 0.8333, 0.4216], ["Si", 0.5, 0.3333, 0.4216], ["Si", 0.6667, 0.6667, 0.4216], ["Si", 0.8333, 0.0, 0.4216], ["Si", 0.6667, 0.1667, 0.4216], ["Si", 0.8333, 0.5, 0.4216], ["Si", 0.0, 0.8333, 0.4216], ["Si", 0.0, 0.3333, 0.4216], ["C", 1.0, 0.5, 0.4083], ["C", 0.1667, 0.8333, 0.4083], ["C", 0.0, 0.0, 0.4083], ["C", 0.1667, 0.3333, 0.4083], ["C", 0.3333, 0.6667, 0.4083], ["C", 0.3333, 0.1667, 0.4083], ["C", 0.5, 0.5, 0.4083], ["C", 0.6667, 0.8333, 0.4083], ["C", 0.5, 1.0, 0.4083], ["C", 0.6667, 0.3333, 0.4083], ["C", 0.8333, 0.6667, 0.4083], ["C", 0.8333, 0.1667, 0.4083], ["Si", 1.0, 0.5, 0.3681], ["Si", 0.1667, 0.8333, 0.3681], ["Si", 0.0, 0.0, 0.3681], ["Si", 0.1667, 0.3333, 0.3681], ["Si", 0.3333, 0.6667, 0.3681], ["Si", 0.3333, 0.1667, 0.3681], ["Si", 0.5, 0.5, 0.3681], ["Si", 0.6667, 0.8333, 0.3681], ["Si", 0.5, 1.0, 0.3681], ["Si", 0.6667, 0.3333, 0.3681], ["Si", 0.8333, 0.6667, 0.3681], ["Si", 0.8333, 0.1667, 0.3681], ["C", 0.1667, 0.6667, 0.3547], ["C", 0.3333, 0.0, 0.3547], ["C", 0.1667, 0.1667, 0.3547], ["C", 0.3333, 0.5, 0.3547], ["C", 0.5, 0.8333, 0.3547], ["C", 0.5, 0.3333, 0.3547], ["C", 0.6667, 0.6667, 0.3547], ["C", 0.8333, 0.0, 0.3547], ["C", 0.6667, 0.1667, 0.3547], ["C", 0.8333, 0.5, 0.3547], ["C", 0.0, 0.8333, 0.3547], ["C", 0.0, 0.3333, 0.3547], ["H", 0.1667, 0.6667, 0.332], ["H", 0.3333, 0.0, 0.332], ["H", 0.1667, 0.1667, 0.332], ["H", 0.3333, 0.5, 0.332], ["H", 0.5, 0.8333, 0.332], ["H", 0.5, 0.3333, 0.332], ["H", 0.6667, 0.6667, 0.332], ["H", 0.8333, 0.0, 0.332], ["H", 0.6667, 0.1667, 0.332], ["H", 0.8333, 0.5, 0.332], ["H", 0.0, 0.8333, 0.332], ["H", 0.0, 0.3333, 0.332], ["Si", 0.0014, 0.5014, 0.0021], ["Si", 0.1655, 0.8368, 0.0011], ["Si", 0.0034, 0.0033, 0.9979], ["Si", 0.1683, 0.335, 0.9991], ["Si", 0.3319, 0.6705, 0.999], ["Si", 0.3424, 0.1721, 0.9978], ["Si", 0.5064, 0.5095, 0.9996], ["Si", 0.6694, 0.8383, 0.0021], ["Si", 0.5027, 0.0048, 0.0004], ["Si", 0.6721, 0.3395, 0.0009], ["Si", 0.8364, 0.674, 0.001], ["Si", 0.8332, 0.1661, 0.0019], ["C", 0.1669, 0.669, 0.014], ["C", 0.3356, 0.0037, 0.0126], ["C", 0.1726, 0.1705, 0.0114], ["C", 0.3348, 0.5034, 0.0119], ["C", 0.4995, 0.8361, 0.013], ["C", 0.5039, 0.3398, 0.0127], ["C", 0.6694, 0.6714, 0.0144], ["C", 0.8373, 0.0034, 0.0139], ["C", 0.6687, 0.1701, 0.0141], ["C", 0.8371, 0.5057, 0.0136], ["C", 0.0016, 0.8384, 0.0139], ["C", 0.0014, 0.3339, 0.0135], ["Si", 0.1668, 0.6671, 0.0539], ["Si", 0.3337, 0.001, 0.0532], ["Si", 0.1681, 0.1672, 0.0526], ["Si", 0.3335, 0.5004, 0.0529], ["Si", 0.4993, 0.8336, 0.0535], ["Si", 0.5001, 0.3343, 0.0532], ["Si", 0.667, 0.6672, 0.054], ["Si", 0.8345, 0.0005, 0.0538], ["Si", 0.6667, 0.1669, 0.054], ["Si", 0.8339, 0.5012, 0.0539], ["Si", 0.0002, 0.8345, 0.0536], ["Si", 0.0004, 0.3332, 0.0539], ["C", 0.1667, 0.5, 0.0667], ["C", 0.3333, 0.8333, 0.0667], ["C", 0.1667, 1.0, 0.0667], ["C", 0.3333, 0.3333, 0.0667], ["C", 0.5, 0.6667, 0.0667], ["C", 0.5, 0.1667, 0.0667], ["C", 0.6667, 0.5, 0.0667], ["C", 0.8333, 0.8333, 0.0667], ["C", 0.6667, 1.0, 0.0667], ["C", 0.8333, 0.3333, 0.0667], ["C", 0.0, 0.6667, 0.0667], ["C", 0.0, 0.1667, 0.0667], ["Si", 0.1667, 0.5, 0.1069], ["Si", 0.3333, 0.8333, 0.1069], ["Si", 0.1667, 1.0, 0.1069], ["Si", 0.3333, 0.3333, 0.1069], ["Si", 0.5, 0.6667, 0.1069], ["Si", 0.5, 0.1667, 0.1069], ["Si", 0.6667, 0.5, 0.1069], ["Si", 0.8333, 0.8333, 0.1069], ["Si", 0.6667, 1.0, 0.1069], ["Si", 0.8333, 0.3333, 0.1069], ["Si", 0.0, 0.6667, 0.1069], ["Si", 0.0, 0.1667, 0.1069], ["C", 0.1667, 0.6667, 0.1203], ["C", 0.3333, 0.0, 0.1203], ["C", 0.1667, 0.1667, 0.1203], ["C", 0.3333, 0.5, 0.1203], ["C", 0.5, 0.8333, 0.1203], ["C", 0.5, 0.3333, 0.1203], ["C", 0.6667, 0.6667, 0.1203], ["C", 0.8333, 0.0, 0.1203], ["C", 0.6667, 0.1667, 0.1203], ["C", 0.8333, 0.5, 0.1203], ["C", 0.0, 0.8333, 0.1203], ["C", 0.0, 0.3333, 0.1203], ["Si", 0.1667, 0.6667, 0.1604], ["Si", 0.3333, 0.0, 0.1604], ["Si", 0.1667, 0.1667, 0.1604], ["Si", 0.3333, 0.5, 0.1604], ["Si", 0.5, 0.8333, 0.1604], ["Si", 0.5, 0.3333, 0.1604], ["Si", 0.6667, 0.6667, 0.1604], ["Si", 0.8333, 0.0, 0.1604], ["Si", 0.6667, 0.1667, 0.1604], ["Si", 0.8333, 0.5, 0.1604], ["Si", 0.0, 0.8333, 0.1604], ["Si", 0.0, 0.3333, 0.1604], ["C", 1.0, 0.5, 0.1737], ["C", 0.1667, 0.8333, 0.1737], ["C", 0.0, 0.0, 0.1737], ["C", 0.1667, 0.3333, 0.1737], ["C", 0.3333, 0.6667, 0.1737], ["C", 0.3333, 0.1667, 0.1737], ["C", 0.5, 0.5, 0.1737], ["C", 0.6667, 0.8333, 0.1737], ["C", 0.5, 1.0, 0.1737], ["C", 0.6667, 0.3333, 0.1737], ["C", 0.8333, 0.6667, 0.1737], ["C", 0.8333, 0.1667, 0.1737], ["Si", 1.0, 0.5, 0.2139], ["Si", 0.1667, 0.8333, 0.2139], ["Si", 0.0, 0.0, 0.2139], ["Si", 0.1667, 0.3333, 0.2139], ["Si", 0.3333, 0.6667, 0.2139], ["Si", 0.3333, 0.1667, 0.2139], ["Si", 0.5, 0.5, 0.2139], ["Si", 0.6667, 0.8333, 0.2139], ["Si", 0.5, 1.0, 0.2139], ["Si", 0.6667, 0.3333, 0.2139], ["Si", 0.8333, 0.6667, 0.2139], ["Si", 0.8333, 0.1667, 0.2139], ["C", 0.1667, 0.6667, 0.2273], ["C", 0.3333, 0.0, 0.2273], ["C", 0.1667, 0.1667, 0.2273], ["C", 0.3333, 0.5, 0.2273], ["C", 0.5, 0.8333, 0.2273], ["C", 0.5, 0.3333, 0.2273], ["C", 0.6667, 0.6667, 0.2273], ["C", 0.8333, 0.0, 0.2273], ["C", 0.6667, 0.1667, 0.2273], ["C", 0.8333, 0.5, 0.2273], ["C", 0.0, 0.8333, 0.2273], ["C", 0.0, 0.3333, 0.2273], ["H", 0.1667, 0.6667, 0.25], ["H", 0.3333, 0.0, 0.25], ["H", 0.1667, 0.1667, 0.25], ["H", 0.3333, 0.5, 0.25], ["H", 0.5, 0.8333, 0.25], ["H", 0.5, 0.3333, 0.25], ["H", 0.6667, 0.6667, 0.25], ["H", 0.8333, 0.0, 0.25], ["H", 0.6667, 0.1667, 0.25], ["H", 0.8333, 0.5, 0.25], ["H", 0.0, 0.8333, 0.25], ["H", 0.0, 0.3333, 0.25], ["Al", 0.2536, 0.0274, 0.6858], ["O", 0.846, 0.6498, 0.8615], ["Al", 0.7916, 0.235, 0.8947], ["O", 0.9739, 0.1728, 0.8031], ["Al", 0.057, 0.1331, 0.6913], ["O", 0.9813, 0.7443, 0.7582], ["O", 0.2738, 0.44, 0.752], ["Al", 0.167, 0.5177, 0.7603], ["O", 0.5235, 0.0257, 0.9653], ["O", 0.2766, 0.7948, 0.8059], ["O", 0.926, 0.4341, 0.6702], ["O", 0.7129, 0.1864, 0.6595], ["Ca", 0.9943, 0.0686, 0.8444], ["Al", 0.4478, 0.5843, 0.8706], ["Ca", 0.9356, 0.8336, 0.7156], ["Al", 0.8767, 0.774, 0.7831], ["Al", 0.4114, 0.285, 0.8422], ["O", 0.7289, 0.0979, 0.7509], ["Al", 0.9294, 0.5778, 0.7427], ["O", 0.7446, 0.6711, 0.9168], ["O", 0.1645, 0.0751, 0.7117], ["O", 0.8524, 0.9145, 0.7623], ["Ca", 0.8739, 0.3086, 0.7933], ["O", 0.6381, 0.815, 0.7216], ["O", 0.6711, 0.8428, 0.9673], ["Ca", 0.5033, 0.3342, 0.644], ["O", 0.1561, 0.2528, 0.6644], ["Ca", 0.3591, 0.3803, 0.9324], ["O", 0.3744, 0.1811, 0.9633], ["O", 0.1817, 0.1568, 0.7682], ["O", 0.8254, 0.6782, 0.9662], ["O", 0.5342, 0.8172, 0.775], ["Al", 0.6557, 0.4273, 0.7971], ["Ca", 0.2591, 0.3592, 0.8004], ["Al", 0.2368, 0.2639, 0.7358], ["O", 0.5254, 0.5306, 0.6176], ["O", 0.9591, 0.334, 0.9146], ["O", 0.6683, 0.4344, 0.6766], ["Al", 0.0033, 0.8368, 0.6389], ["O", 0.0731, 0.2497, 0.7193], ["Al", 0.1515, 0.1545, 0.6338], ["O", 0.3219, 0.5894, 0.8469], ["O", 0.4263, 0.355, 0.7204], ["Al", 0.3808, 0.8314, 0.7743], ["O", 0.2805, 0.6286, 0.687], ["O", 0.9234, 0.7271, 0.6695], ["O", 0.0758, 0.6632, 0.9188], ["O", 0.6816, 0.3405, 0.9665], ["O", 0.0026, 0.9232, 0.8048], ["O", 0.7287, 0.6107, 0.7896], ["Ca", 0.3335, 0.8212, 0.6491], ["Al", 0.685, 0.8716, 0.6868], ["O", 0.0562, 0.5661, 0.8481], ["Al", 0.5966, 0.3744, 0.7113], ["O", 0.5082, 0.9967, 0.6174], ["O", 0.8914, 0.9181, 0.8845], ["O", 0.8234, 0.1687, 0.6165], ["Al", 0.5645, 0.1075, 0.6825], ["Al", 0.1574, 0.6738, 0.9508], ["O", 0.3495, 0.5319, 0.9026], ["O", 0.1504, 0.3342, 0.9637], ["O", 0.9843, 0.4712, 0.617], ["O", 0.5003, 0.4444, 0.8665], ["Al", 0.541, 0.2058, 0.9446], ["Al", 0.5797, 0.3399, 0.8824], ["Ca", 0.0103, 0.8631, 0.9308], ["O", 0.5398, 0.3287, 0.9187], ["O", 0.9793, 0.4472, 0.7516], ["Al", 0.7726, 0.7277, 0.8806], ["O", 0.0038, 0.9963, 0.6159], ["Al", 0.6625, 0.695, 0.6334], ["O", 0.8722, 0.001, 0.688], ["Al", 0.8647, 0.5525, 0.6839], ["Al", 0.6843, 0.9121, 0.7539], ["O", 0.7682, 0.5183, 0.7235], ["Al", 0.9894, 0.3224, 0.9502], ["Al", 0.5908, 0.1464, 0.7533], ["O", 0.1394, 0.8189, 0.6185], ["O", 0.5745, 0.9404, 0.6713], ["Ca", 0.4361, 0.5897, 0.7169], ["O", 0.6656, 0.3105, 0.7711], ["O", 0.1528, 0.8212, 0.9664], ["O", 0.3192, 0.6562, 0.6184], ["O", 0.7723, 0.3853, 0.8819], ["O", 0.4217, 0.0099, 0.7653], ["O", 0.2267, 0.1937, 0.8364], ["O", 0.4249, 0.1331, 0.671], ["Al", 0.2087, 0.6278, 0.8247], ["O", 0.1265, 0.9995, 0.6587], ["O", 0.6354, 0.7124, 0.6685], ["Al", 0.6776, 0.6966, 0.9492], ["O", 0.8276, 0.7061, 0.6175], ["O", 0.4814, 0.1938, 0.8608], ["O", 0.7782, 0.414, 0.8212], ["O", 0.2784, 0.8834, 0.6945], ["O", 0.8346, 0.1654, 0.9659], ["O", 0.4734, 0.3482, 0.808], ["Ca", 0.1605, 0.4654, 0.6502], ["Al", 0.8298, 0.3416, 0.638], ["O", 0.5245, 0.5381, 0.9647], ["O", 0.3091, 0.6721, 0.9646], ["Ca", 0.2581, 0.0176, 0.7984], ["O", 0.6044, 0.2027, 0.7158], ["O", 0.003, 0.9988, 0.9641], ["O", 0.6641, 0.9118, 0.9188], ["O", 0.6706, 0.8571, 0.6177], ["O", 0.1538, 0.3075, 0.6146], ["O", 0.0067, 0.4932, 0.9659], ["Ca", 0.8813, 0.2741, 0.7145], ["Al", 0.214, 0.7129, 0.7093], ["O", 0.3133, 0.1751, 0.6166], ["Al", 0.7301, 0.9355, 0.8853], ["Al", 0.6675, 0.0298, 0.636], ["Al", 0.0022, 0.0594, 0.7815], ["O", 0.6609, 0.1626, 0.923], ["O", 0.2632, 0.6991, 0.7461], ["Ca", 0.8208, 0.5036, 0.9295], ["Ca", 0.1528, 0.5396, 0.8884], ["Al", 0.8723, 0.5135, 0.8504], ["O", 0.795, 0.1096, 0.8717], ["Al", 0.6677, 0.0221, 0.9449], ["O", 0.6225, 0.7509, 0.8706], ["O", 0.6852, 0.3425, 0.6172], ["O", 0.0252, 0.6392, 0.7101], ["O", 0.1491, 0.4987, 0.797]]}, "structure_after_r2scan": {"lattice_angstrom": [[9.228, 5.328, 0.0], [-9.228, 5.328, 0.0], [0.0, 0.0, 47.086]], "sites_fractional": [["Si", 0.9967, 0.4942, 0.5827], ["Si", 0.1602, 0.8268, 0.5834], ["Si", 0.9979, 0.9967, 0.5807], ["Si", 0.1628, 0.3266, 0.5807], ["Si", 0.3277, 0.6598, 0.5837], ["Si", 0.328, 0.1647, 0.582], ["Si", 0.5, 0.5015, 0.5823], ["Si", 0.6644, 0.8374, 0.5812], ["Si", 0.4984, 0.9974, 0.5823], ["Si", 0.6687, 0.3329, 0.5823], ["Si", 0.8313, 0.6703, 0.5819], ["Si", 0.8333, 0.1667, 0.5808], ["C", 0.1634, 0.663, 0.5696], ["C", 0.3301, 0.9967, 0.5704], ["C", 0.1636, 0.162, 0.5671], ["C", 0.3317, 0.4967, 0.5691], ["C", 0.4954, 0.8298, 0.569], ["C", 0.4996, 0.3324, 0.57], ["C", 0.6649, 0.6691, 0.5687], ["C", 0.8323, 0.9997, 0.5684], ["C", 0.6648, 0.1651, 0.5684], ["C", 0.8325, 0.5022, 0.5695], ["C", 0.9983, 0.8311, 0.5683], ["C", 0.9984, 0.3314, 0.5678], ["Si", 0.166, 0.6659, 0.5292], ["Si", 0.3325, 0.999, 0.5293], ["Si", 0.1661, 0.1656, 0.528], ["Si", 0.3332, 0.4996, 0.5289], ["Si", 0.4987, 0.8322, 0.5288], ["Si", 0.4999, 0.3331, 0.5291], ["Si", 0.6662, 0.6672, 0.5285], ["Si", 0.8332, 0.0001, 0.5283], ["Si", 0.6661, 0.1664, 0.5286], ["Si", 0.8335, 0.5009, 0.529], ["Si", 0.0, 0.8326, 0.5284], ["Si", 0.9997, 0.3331, 0.5283], ["C", 0.1667, 0.5, 0.5153], ["C", 0.3333, 0.8333, 0.5153], ["C", 0.1667, 1.0, 0.5153], ["C", 0.3333, 0.3333, 0.5153], ["C", 0.5, 0.6667, 0.5153], ["C", 0.5, 0.1667, 0.5153], ["C", 0.6667, 0.5, 0.5153], ["C", 0.8333, 0.8333, 0.5153], ["C", 0.6667, 1.0, 0.5153], ["C", 0.8333, 0.3333, 0.5153], ["C", 0.0, 0.6667, 0.5153], ["C", 0.0, 0.1667, 0.5153], ["Si", 0.1667, 0.5, 0.4751], ["Si", 0.3333, 0.8333, 0.4751], ["Si", 0.1667, 1.0, 0.4751], ["Si", 0.3333, 0.3333, 0.4751], ["Si", 0.5, 0.6667, 0.4751], ["Si", 0.5, 0.1667, 0.4751], ["Si", 0.6667, 0.5, 0.4751], ["Si", 0.8333, 0.8333, 0.4751], ["Si", 0.6667, 1.0, 0.4751], ["Si", 0.8333, 0.3333, 0.4751], ["Si", 0.0, 0.6667, 0.4751], ["Si", 0.0, 0.1667, 0.4751], ["C", 0.1667, 0.6667, 0.4617], ["C", 0.3333, 0.0, 0.4617], ["C", 0.1667, 0.1667, 0.4617], ["C", 0.3333, 0.5, 0.4617], ["C", 0.5, 0.8333, 0.4617], ["C", 0.5, 0.3333, 0.4617], ["C", 0.6667, 0.6667, 0.4617], ["C", 0.8333, 0.0, 0.4617], ["C", 0.6667, 0.1667, 0.4617], ["C", 0.8333, 0.5, 0.4617], ["C", 0.0, 0.8333, 0.4617], ["C", 0.0, 0.3333, 0.4617], ["Si", 0.1667, 0.6667, 0.4216], ["Si", 0.3333, 0.0, 0.4216], ["Si", 0.1667, 0.1667, 0.4216], ["Si", 0.3333, 0.5, 0.4216], ["Si", 0.5, 0.8333, 0.4216], ["Si", 0.5, 0.3333, 0.4216], ["Si", 0.6667, 0.6667, 0.4216], ["Si", 0.8333, 0.0, 0.4216], ["Si", 0.6667, 0.1667, 0.4216], ["Si", 0.8333, 0.5, 0.4216], ["Si", 0.0, 0.8333, 0.4216], ["Si", 0.0, 0.3333, 0.4216], ["C", 1.0, 0.5, 0.4083], ["C", 0.1667, 0.8333, 0.4083], ["C", 0.0, 0.0, 0.4083], ["C", 0.1667, 0.3333, 0.4083], ["C", 0.3333, 0.6667, 0.4083], ["C", 0.3333, 0.1667, 0.4083], ["C", 0.5, 0.5, 0.4083], ["C", 0.6667, 0.8333, 0.4083], ["C", 0.5, 1.0, 0.4083], ["C", 0.6667, 0.3333, 0.4083], ["C", 0.8333, 0.6667, 0.4083], ["C", 0.8333, 0.1667, 0.4083], ["Si", 1.0, 0.5, 0.3681], ["Si", 0.1667, 0.8333, 0.3681], ["Si", 0.0, 0.0, 0.3681], ["Si", 0.1667, 0.3333, 0.3681], ["Si", 0.3333, 0.6667, 0.3681], ["Si", 0.3333, 0.1667, 0.3681], ["Si", 0.5, 0.5, 0.3681], ["Si", 0.6667, 0.8333, 0.3681], ["Si", 0.5, 1.0, 0.3681], ["Si", 0.6667, 0.3333, 0.3681], ["Si", 0.8333, 0.6667, 0.3681], ["Si", 0.8333, 0.1667, 0.3681], ["C", 0.1667, 0.6667, 0.3547], ["C", 0.3333, 0.0, 0.3547], ["C", 0.1667, 0.1667, 0.3547], ["C", 0.3333, 0.5, 0.3547], ["C", 0.5, 0.8333, 0.3547], ["C", 0.5, 0.3333, 0.3547], ["C", 0.6667, 0.6667, 0.3547], ["C", 0.8333, 0.0, 0.3547], ["C", 0.6667, 0.1667, 0.3547], ["C", 0.8333, 0.5, 0.3547], ["C", 0.0, 0.8333, 0.3547], ["C", 0.0, 0.3333, 0.3547], ["H", 0.1667, 0.6667, 0.332], ["H", 0.3333, 0.0, 0.332], ["H", 0.1667, 0.1667, 0.332], ["H", 0.3333, 0.5, 0.332], ["H", 0.5, 0.8333, 0.332], ["H", 0.5, 0.3333, 0.332], ["H", 0.6667, 0.6667, 0.332], ["H", 0.8333, 0.0, 0.332], ["H", 0.6667, 0.1667, 0.332], ["H", 0.8333, 0.5, 0.332], ["H", 0.0, 0.8333, 0.332], ["H", 0.0, 0.3333, 0.332], ["Si", 0.0002, 0.498, 0.0018], ["Si", 0.1644, 0.8333, 0.0007], ["Si", 0.0031, 0.0011, 0.9976], ["Si", 0.169, 0.3328, 0.9989], ["Si", 0.3317, 0.6681, 0.9989], ["Si", 0.3424, 0.1685, 0.9975], ["Si", 0.5072, 0.51, 0.9986], ["Si", 0.6685, 0.8364, 0.0034], ["Si", 0.5019, 0.0005, 0.0007], ["Si", 0.6712, 0.3357, 0.0002], ["Si", 0.835, 0.6736, 0.9998], ["Si", 0.8324, 0.1627, 0.0019], ["C", 0.1659, 0.6662, 0.0138], ["C", 0.3346, 0.0001, 0.0126], ["C", 0.1726, 0.1682, 0.0113], ["C", 0.3351, 0.5016, 0.0117], ["C", 0.4982, 0.8331, 0.0137], ["C", 0.5041, 0.3387, 0.012], ["C", 0.669, 0.6696, 0.0144], ["C", 0.8376, 0.0015, 0.0143], ["C", 0.6679, 0.1674, 0.0141], ["C", 0.8359, 0.5039, 0.0127], ["C", 0.0012, 0.8362, 0.0135], ["C", 0.0009, 0.3314, 0.0134], ["Si", 0.1664, 0.6665, 0.0537], ["Si", 0.3333, 0.0002, 0.0531], ["Si", 0.1681, 0.1667, 0.0524], ["Si", 0.3337, 0.5, 0.0527], ["Si", 0.4987, 0.8329, 0.0537], ["Si", 0.5002, 0.3345, 0.0527], ["Si", 0.667, 0.6666, 0.0539], ["Si", 0.8348, 0.0004, 0.0539], ["Si", 0.6666, 0.1666, 0.0538], ["Si", 0.8337, 0.5011, 0.0533], ["Si", 0.9999, 0.834, 0.0533], ["Si", 0.0002, 0.3326, 0.0537], ["C", 0.1667, 0.5, 0.0667], ["C", 0.3333, 0.8333, 0.0667], ["C", 0.1667, 1.0, 0.0667], ["C", 0.3333, 0.3333, 0.0667], ["C", 0.5, 0.6667, 0.0667], ["C", 0.5, 0.1667, 0.0667], ["C", 0.6667, 0.5, 0.0667], ["C", 0.8333, 0.8333, 0.0667], ["C", 0.6667, 1.0, 0.0667], ["C", 0.8333, 0.3333, 0.0667], ["C", 0.0, 0.6667, 0.0667], ["C", 0.0, 0.1667, 0.0667], ["Si", 0.1667, 0.5, 0.1069], ["Si", 0.3333, 0.8333, 0.1069], ["Si", 0.1667, 1.0, 0.1069], ["Si", 0.3333, 0.3333, 0.1069], ["Si", 0.5, 0.6667, 0.1069], ["Si", 0.5, 0.1667, 0.1069], ["Si", 0.6667, 0.5, 0.1069], ["Si", 0.8333, 0.8333, 0.1069], ["Si", 0.6667, 1.0, 0.1069], ["Si", 0.8333, 0.3333, 0.1069], ["Si", 0.0, 0.6667, 0.1069], ["Si", 0.0, 0.1667, 0.1069], ["C", 0.1667, 0.6667, 0.1203], ["C", 0.3333, 0.0, 0.1203], ["C", 0.1667, 0.1667, 0.1203], ["C", 0.3333, 0.5, 0.1203], ["C", 0.5, 0.8333, 0.1203], ["C", 0.5, 0.3333, 0.1203], ["C", 0.6667, 0.6667, 0.1203], ["C", 0.8333, 0.0, 0.1203], ["C", 0.6667, 0.1667, 0.1203], ["C", 0.8333, 0.5, 0.1203], ["C", 0.0, 0.8333, 0.1203], ["C", 0.0, 0.3333, 0.1203], ["Si", 0.1667, 0.6667, 0.1604], ["Si", 0.3333, 0.0, 0.1604], ["Si", 0.1667, 0.1667, 0.1604], ["Si", 0.3333, 0.5, 0.1604], ["Si", 0.5, 0.8333, 0.1604], ["Si", 0.5, 0.3333, 0.1604], ["Si", 0.6667, 0.6667, 0.1604], ["Si", 0.8333, 0.0, 0.1604], ["Si", 0.6667, 0.1667, 0.1604], ["Si", 0.8333, 0.5, 0.1604], ["Si", 0.0, 0.8333, 0.1604], ["Si", 0.0, 0.3333, 0.1604], ["C", 1.0, 0.5, 0.1737], ["C", 0.1667, 0.8333, 0.1737], ["C", 0.0, 0.0, 0.1737], ["C", 0.1667, 0.3333, 0.1737], ["C", 0.3333, 0.6667, 0.1737], ["C", 0.3333, 0.1667, 0.1737], ["C", 0.5, 0.5, 0.1737], ["C", 0.6667, 0.8333, 0.1737], ["C", 0.5, 1.0, 0.1737], ["C", 0.6667, 0.3333, 0.1737], ["C", 0.8333, 0.6667, 0.1737], ["C", 0.8333, 0.1667, 0.1737], ["Si", 1.0, 0.5, 0.2139], ["Si", 0.1667, 0.8333, 0.2139], ["Si", 0.0, 0.0, 0.2139], ["Si", 0.1667, 0.3333, 0.2139], ["Si", 0.3333, 0.6667, 0.2139], ["Si", 0.3333, 0.1667, 0.2139], ["Si", 0.5, 0.5, 0.2139], ["Si", 0.6667, 0.8333, 0.2139], ["Si", 0.5, 1.0, 0.2139], ["Si", 0.6667, 0.3333, 0.2139], ["Si", 0.8333, 0.6667, 0.2139], ["Si", 0.8333, 0.1667, 0.2139], ["C", 0.1667, 0.6667, 0.2273], ["C", 0.3333, 0.0, 0.2273], ["C", 0.1667, 0.1667, 0.2273], ["C", 0.3333, 0.5, 0.2273], ["C", 0.5, 0.8333, 0.2273], ["C", 0.5, 0.3333, 0.2273], ["C", 0.6667, 0.6667, 0.2273], ["C", 0.8333, 0.0, 0.2273], ["C", 0.6667, 0.1667, 0.2273], ["C", 0.8333, 0.5, 0.2273], ["C", 0.0, 0.8333, 0.2273], ["C", 0.0, 0.3333, 0.2273], ["H", 0.1667, 0.6667, 0.25], ["H", 0.3333, 0.0, 0.25], ["H", 0.1667, 0.1667, 0.25], ["H", 0.3333, 0.5, 0.25], ["H", 0.5, 0.8333, 0.25], ["H", 0.5, 0.3333, 0.25], ["H", 0.6667, 0.6667, 0.25], ["H", 0.8333, 0.0, 0.25], ["H", 0.6667, 0.1667, 0.25], ["H", 0.8333, 0.5, 0.25], ["H", 0.0, 0.8333, 0.25], ["H", 0.0, 0.3333, 0.25], ["Al", 0.2564, 0.0138, 0.6852], ["O", 0.8423, 0.6194, 0.8607], ["Al", 0.7914, 0.212, 0.8955], ["O", 0.9706, 0.1467, 0.8024], ["Al", 0.0566, 0.1135, 0.6905], ["O", 0.9814, 0.7224, 0.7585], ["O", 0.2738, 0.4163, 0.7512], ["Al", 0.168, 0.4947, 0.7595], ["O", 0.5231, 0.014, 0.9655], ["O", 0.2729, 0.7667, 0.8055], ["O", 0.9272, 0.4209, 0.6699], ["O", 0.7131, 0.1744, 0.6593], ["Ca", 0.9902, 0.0407, 0.8434], ["Al", 0.4472, 0.5581, 0.8698], ["Ca", 0.9452, 0.8179, 0.7158], ["Al", 0.8721, 0.7474, 0.783], ["Al", 0.4066, 0.256, 0.8417], ["O", 0.7276, 0.075, 0.7502], ["Al", 0.9325, 0.5583, 0.7423], ["O", 0.7362, 0.6473, 0.9159], ["O", 0.1678, 0.0597, 0.7114], ["O", 0.8493, 0.8883, 0.7615], ["Ca", 0.8725, 0.2829, 0.792], ["O", 0.6298, 0.7941, 0.7212], ["O", 0.6671, 0.8441, 0.9688], ["Ca", 0.5031, 0.3253, 0.6441], ["O", 0.1532, 0.2419, 0.6646], ["Ca", 0.3669, 0.3676, 0.9331], ["O", 0.3756, 0.1723, 0.9631], ["O", 0.1785, 0.1304, 0.7675], ["O", 0.8228, 0.683, 0.9651], ["O", 0.5369, 0.7984, 0.7759], ["Al", 0.6537, 0.399, 0.7969], ["Ca", 0.2566, 0.3313, 0.7995], ["Al", 0.2352, 0.2401, 0.7351], ["O", 0.5249, 0.5223, 0.6172], ["O", 0.9592, 0.3186, 0.9146], ["O", 0.6697, 0.4186, 0.6764], ["Al", 0.0025, 0.8271, 0.639], ["O", 0.07, 0.2261, 0.7192], ["Al", 0.1506, 0.1482, 0.6335], ["O", 0.3216, 0.563, 0.846], ["O", 0.426, 0.3339, 0.7193], ["Al", 0.3814, 0.808, 0.7745], ["O", 0.281, 0.614, 0.6864], ["O", 0.925, 0.7135, 0.6693], ["O", 0.0763, 0.6516, 0.9184], ["O", 0.6813, 0.3286, 0.9658], ["O", 0.9976, 0.8976, 0.8045], ["O", 0.7263, 0.5826, 0.7896], ["Ca", 0.3342, 0.8104, 0.6485], ["Al", 0.6825, 0.8541, 0.6868], ["O", 0.0537, 0.5356, 0.8479], ["Al", 0.598, 0.3559, 0.7111], ["O", 0.5096, 0.99, 0.6172], ["O", 0.8914, 0.891, 0.884], ["O", 0.8223, 0.1623, 0.616], ["Al", 0.5636, 0.0914, 0.6819], ["Al", 0.1562, 0.6666, 0.9508], ["O", 0.3517, 0.512, 0.902], ["O", 0.1527, 0.3306, 0.9636], ["O", 0.9808, 0.4645, 0.6168], ["O", 0.4975, 0.4166, 0.8657], ["Al", 0.5418, 0.1844, 0.945], ["Al", 0.5745, 0.3094, 0.8819], ["Ca", 0.0078, 0.8521, 0.9317], ["O", 0.5376, 0.3011, 0.9181], ["O", 0.9816, 0.4265, 0.7504], ["Al", 0.7723, 0.7004, 0.8797], ["O", 0.0039, 0.9907, 0.6158], ["Al", 0.6613, 0.6861, 0.6328], ["O", 0.8702, 0.9818, 0.6878], ["Al", 0.8661, 0.5381, 0.6839], ["Al", 0.6824, 0.8893, 0.7536], ["O", 0.7714, 0.4974, 0.723], ["Al", 0.9894, 0.3133, 0.9505], ["Al", 0.5889, 0.1225, 0.7527], ["O", 0.1392, 0.8136, 0.6183], ["O", 0.5755, 0.9268, 0.6708], ["Ca", 0.4321, 0.5667, 0.7153], ["O", 0.6656, 0.2868, 0.7702], ["O", 0.1502, 0.8141, 0.966], ["O", 0.3171, 0.6479, 0.6179], ["O", 0.767, 0.3561, 0.8814], ["O", 0.4204, 0.9856, 0.7651], ["O", 0.2221, 0.1673, 0.8358], ["O", 0.4254, 0.1178, 0.6696], ["Al", 0.2058, 0.599, 0.8242], ["O", 0.1245, 0.9902, 0.6592], ["O", 0.6315, 0.696, 0.6679], ["Al", 0.6726, 0.7065, 0.9456], ["O", 0.8276, 0.7009, 0.6173], ["O", 0.4733, 0.1632, 0.8606], ["O", 0.7763, 0.3846, 0.8208], ["O", 0.2816, 0.8702, 0.6943], ["O", 0.8344, 0.1571, 0.9659], ["O", 0.4702, 0.3158, 0.8074], ["Ca", 0.1566, 0.4551, 0.6498], ["Al", 0.8272, 0.3311, 0.6378], ["O", 0.5257, 0.5423, 0.9637], ["O", 0.3109, 0.6713, 0.9645], ["Ca", 0.2529, 0.9877, 0.7977], ["O", 0.602, 0.182, 0.7154], ["O", 0.0024, 0.9967, 0.9637], ["O", 0.6705, 0.8719, 0.9212], ["O", 0.6699, 0.8497, 0.6175], ["O", 0.1516, 0.3008, 0.6145], ["O", 0.0066, 0.4865, 0.9656], ["Ca", 0.8804, 0.2523, 0.7136], ["Al", 0.2174, 0.6991, 0.7092], ["O", 0.3124, 0.1707, 0.6165], ["Al", 0.7301, 0.9063, 0.8861], ["Al", 0.6685, 0.0195, 0.6357], ["Al", 0.9991, 0.0334, 0.7808], ["O", 0.6572, 0.1292, 0.9227], ["O", 0.2658, 0.6778, 0.7457], ["Ca", 0.8156, 0.4927, 0.9295], ["Ca", 0.1571, 0.5271, 0.8889], ["Al", 0.8695, 0.4832, 0.8501], ["O", 0.7914, 0.0807, 0.8738], ["Al", 0.6667, 0.9953, 0.9464], ["O", 0.6223, 0.7263, 0.87], ["O", 0.6834, 0.3347, 0.6171], ["O", 0.0289, 0.6281, 0.7099], ["O", 0.1475, 0.4719, 0.7962]]}, "definitions": "The barrier for holes is the channel's valence edge less the insulator's, and that for electrons is the insulator's conduction edge less the channel's. By our own rule, the glass's valence edge passes over one filled level for every 20 anions, which in oxides usually puts it 0.2 to 0.7 eV under the highest, and with nitrogen can put it further. Its conduction edge passes over up to as many empty levels that are spread over fewer than ten atoms.", "run_times": ["r²SCAN and HSE06 on the channel's crystal (8 atoms): 8 s on 16 vCPUs (Intel Xeon).", "melt, quench and vibrations of the glass with PET-MAD, 6 runs (120 atoms): 1,281 to 2,503 s each on 4 vCPUs (AMD EPYC, Intel Xeon).", "r²SCAN relaxation of the glass in the DFT code, 6 runs (120 atoms): 113 to 518 s each on 16 vCPUs (AMD EPYC, Intel Xeon).", "levels of the glass in the DFT code, once with HSE06 and twice with dielectric-dependent PBE0, 6 runs (120 atoms): 210 to 281 s each on 16 vCPUs (AMD EPYC).", "melt and quench of the insulator on the channel with PET-MAD, 10 runs (293 atoms): 1,197 to 1,893 s each on 16 vCPUs (AMD EPYC).", "r²SCAN relaxation of the stack in the DFT code, 10 runs (389 atoms): 230 to 676 s each on 16 vCPUs (Intel Xeon)."]}